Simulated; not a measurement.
{"formula": "VCrIrPt", "space_group": "Pmmm", "property": "plasma frequency and Fermi velocity", "method": {"name": "r²SCAN", "program": "The DFT code and BoltzTraP2 26.3.1", "known_error": "In our tests on 28 metals, its plasma frequencies missed the measured ones by 13% in the median and were mostly too high, most of all in the magnets Fe and FeSn, at 1.7 and 2.6 times the measured."}, "notes": ["BoltzTraP2 interpolated the bands from 559 irreducible k-points. The sums over the Fermi surface are at 300 K, without spin–orbit coupling. The plasma frequency is Drude's, unscreened. All electrons are taken to have one mean free path λ, which isn't calculated. Correlations that make electrons heavier are left out.", "These are the figures of the magnetic order that is given, and can change much with that order.", "The remaining notes are on the crystal's structure and ground state.", "r²SCAN puts the magnetic metals Cr, Fe and Co too low in energy beside many of their compounds, so one that has been made can seem unstable, most of all where that element is among its competing phases.", "r²SCAN can give a metal moments that are too large, or that the real one lacks, and can choose the wrong order."], "values": {"plasma_frequency_eV": 5.28, "rms_fermi_velocity_1e5_m_per_s": 4.39, "resistivity_times_mean_free_path_1e-16_ohm_m2": 9.1, "lowest_plasma_frequency_eV": 4.82, "highest_plasma_frequency_eV": 6.08, "resistivity_times_mean_free_path_along_best_axis_1e-16_ohm_m2": 6.98, "resistivity_times_mean_free_path_along_worst_axis_1e-16_ohm_m2": 11.3, "spin_polarisation_of_current_percent": -19}, "structure": {"cell": {"a": 3.733, "b": 3.829, "c": 3.896}, "sites": [["V", "1a", 0, 0, 0], ["Cr", "1g", 0, 0.5, 0.5], ["Ir", "1f", 0.5, 0.5, 0], ["Pt", "1d", 0.5, 0, 0.5]], "relaxed_in": "r²SCAN", "starting_structure": "a calculated one from the Alexandria database"}, "ground_state": {"method": "r²SCAN", "program": "dft", "energy_above_hull_meV_per_atom": 75, "magnetic_order": "ferrimagnetic"}, "notes_on_the_results": {"notes": ["The plasma frequency is 6.08 eV along a, 4.83 along c and 4.82 along b, with a root mean square of 5.28.", "The resistivity times λ is 6.98 × 10⁻¹⁶ Ω m² along a, 10.2 along c and 11.3 along b, with a harmonic mean of 9.10.", "The mean plasma frequency is 3.37 eV for the majority spin and 4.07 eV for the minority spin, which add in squares. In these sums the two spins have 0.23 and 0.54 states per eV and atom, with root-mean-square velocities of 5.08 and 4.05 × 10⁵ m/s. With one relaxation time, the current's spin polarisation is 19%, in favour of the minority spin."]}, "run_times": {"this_property": ["r²SCAN single point with band energies, 3 runs (4 atoms, 3,744 k-points, spin-polarised): from 16 s (bands at 225 k-points) to 18 s (bands at 559 k-points) on 16 vCPUs (AMD EPYC), summing to 51 s.", "BoltzTraP2, band interpolation and Boltzmann transport, 2 runs (4 atoms, 13 bands): 14 s (559 irreducible k-points) and 15 s (225 irreducible k-points) on 4 vCPUs (AMD EPYC).", "Together these used 16 vCPU-minutes."]}}